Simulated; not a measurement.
{"formula": "Ba3Y3MgSe8", "space_group": "R-3m", "property": "optical response and colour of a metal", "method": {"name": "r²SCAN+rVV10", "program": "dft", "known_error": "In our tests on 21 metals, its reflectance near 633 nm missed the measured one by 4 percentage points in the median, but by 19 to 28 in copper, TiN and AuAl₂, and in an earlier test by 38 in VN."}, "notes": ["The spectrum is that of independent particles, without local fields or spin–orbit coupling. The free electrons' damping isn't calculated, but taken as 0.1 eV. The transitions between bands are smeared by 0.1 eV, and their lifetimes, which would smooth peaks and dips, are left out.", "A reflectance is a flat surface's at normal incidence, and the colour is that of its mirror reflection in daylight. They and ε are means over polarisations. The film is free-standing and has that mean ε, and the sunlight is AM1.5G. The sphere is far smaller than the wavelength, and a value for a range is a mean over photon energy.", "The lowest plasmon is taken as the first energy at which ε₁ rises through zero with an ε₂ under 2, or under 5 if that zero is sharp. The strongest peak of energy loss can lie far higher."], "values": {"unscreened_plasma_energy_of_free_electrons_eV": 2.26, "polarisation_of_plasmon_and_onset": "none, as they are those of the mean ε", "lowest_plasmon_eV": 0.98, "interband_onset_eV": null, "width_of_clear_window_above_plasmon_eV": 1.98, "reflectance_percent": {"450 nm": 20, "550 nm": 16, "633 nm": 14, "650 nm": 14}, "permittivity_at_633_nm": {"ε1": 4.8, "ε2": 0.27}, "interband_ε2": {"0.5 eV": 1.5, "0.75 eV": 0.22, "1 eV": 0.07, "1.25 eV": 0.16, "1.5 eV": 0.77, "2 eV": 0.2, "3 eV": 1.1, "5 eV": 5.7}, "colour_CIELAB": {"L*": 47, "a*": -1, "b*": -8, "C*": 8}, "sunlight_absorbed_by_an_opaque_piece_percent": 79, "daylight_through_a_10_nm_film_percent": 91, "width_of_hyperbolic_range_eV": 0.0, "absorption_of_a_small_sphere_in_water_um2_per_um3": {"400 to 700 nm": 1.3, "700 to 1350 nm": 2.6}, "mean_interband_ε2_from_800_to_2500_nm": 0.38}, "structure": {"cell": {"a": 8.344, "c": 22.294}, "sites": [["Ba", "9d", 0.5, 0, 0.5], ["Y", "9e", 0.5, 0, 0], ["Mg", "3a", 0, 0, 0], ["Se", "6c", 0, 0, 0.2618], ["Se", "18h", 0.1648, 0.8352, 0.0693]], "relaxed_in": "r²SCAN+rVV10", "starting_structure": "a calculated one from the Alexandria database"}, "ground_state": {"method": "r²SCAN+rVV10", "program": "dft", "energy_above_hull_meV_per_atom": 77, "magnetic_order": "none"}, "notes_on_the_results": {"notes": ["The free electrons' plasma energy is 2.26 eV (2.3 across c and 2.2 along c). With the transitions between bands, the lowest plasmon lies at 0.98 eV, where the mean ε₁ rises through zero and ε₂, with the free electrons' part, is 0.60.", "Up to 8 eV, the mean ε₂ of the transitions between bands has local peaks of 0.83 at 1.5 eV and 9.0 at 6.1 eV. It is already over 1 at 0.3 eV, the lowest energy that is looked at, so no onset is given. But it falls under 1 higher up. Counting only energies below 5 eV, it stays there longest from 0.55 eV, and that stretch ends at 2.96 eV. It stays under 1 from the plasmon up to 2.96 eV, which is a clear window of 1.98 eV.", "Between 0.5 and 5 eV, a small sphere of it in water absorbs with its most prominent peak at 0.79 eV, where its cross-section for each volume is 70 μm² per μm³ and ε is −3.5 + 1.2i for the polarisation that absorbs most. The sphere's plasmon needs ε₁ near −3.5 and a small ε₂.", "From 6.63 eV to 7.15 eV, ε₁ is negative for one polarisation and positive for another. But to count as hyperbolic it has to be larger in size than ε₂ in both, and no such range is 0.05 eV wide. Within that stretch it comes nearest at 7.06 eV, where ε is −0.54 + 6.1i across c and 0.64 + 7.0i along c.", "The remaining notes are on the crystal's structure and ground state.", "The ground state's Fermi level lies about 0.6 eV above a gap of about 1.5 eV, with 1 electron between them for every 15 atoms."]}, "run_times": {"this_property": ["r²SCAN+rVV10 single point with independent-particle optics (15 atoms, 162 k-points, 81-point k-mesh for the optics, 254 bands, k·p interpolation between the k-points): 31 s on 16 vCPUs (AMD EPYC)."]}}